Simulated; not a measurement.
{"formula": "AgCu2F6", "space_group": "C2/m", "property": "magnetic moments under pressure", "method": {"name": "r²SCAN, from cells of slightly less and more volume with the shape and atoms relaxed, at 0 K", "program": "dft", "known_error": "In our tests of r²SCAN on three strongly magnetic metals, the net moment's fall with pressure was within 12% of the measured one in two of them, but three times too small in YFe₂, and in 29 crystals whose d ln m/d ln V was 1 or more, another meta-GGA found no magnetic order in half, and typically differed by a factor of two in the rest."}, "notes": ["The remaining notes are on the crystal's structure and ground state.", "Without a U, r²SCAN can turn an insulating oxide or halide with moments into a metal.", "r²SCAN can give a metal moments that are too large, or that the real one lacks, and can choose the wrong order."], "values": {"log_moment_slope_with_log_volume": 0.02, "hydrostatic_bulk_modulus_GPa": 61.5}, "structure": {"cell": {"a": 5.452, "b": 8.634, "c": 4.875, "beta": 90.06}, "sites": [["Ag", "2a", 0, 0, 0], ["Cu", "4h", 0, 0.3314, 0.5], ["F", "4i", 0.3747, 0, 0.7178], ["F", "8j", 0.165, 0.1788, 0.2842]], "relaxed_in": "r²SCAN", "starting_structure": "a calculated one from the Alexandria database"}, "ground_state": {"method": "r²SCAN", "program": "dft", "energy_above_hull_meV_per_atom": 15, "magnetic_order": "ferromagnetic"}, "notes_on_the_results": {"notes": ["With 2% less and more volume (steps of 0.02 in ln V), and the shape and atoms relaxed, in the same magnetic order, the pressure changes by +1.30 and −1.16 GPa, which is a bulk modulus of 61.5 GPa. Each 1% of volume changes a by 0.00%, b by 0.17% and c by 0.82%, and the angles too.", "The integral of the spin density's size, which is 0.35 μB per atom, changes by −0.03% when squeezed and by +0.04% when stretched, so d ln m/d ln V is 0.02. The net moment doesn't change.", "The remaining notes are on the crystal's structure and ground state.", "The crystal's relaxation began in space group P-31m with 9 atoms in the primitive cell, and didn't keep that symmetry."]}, "run_times": {"this_property": ["r²SCAN relaxation in a fixed cell, 7 runs (9 atoms, 720 k-points, spin-polarised): from 19 s (1 step) to 50 s (5 steps) on 16 vCPUs (AMD EPYC), summing to 4.2 min."]}}